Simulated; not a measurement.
{"formula": "LiInO2", "space_group": "I4_1/amd", "property": "large polarons", "method": {"name": "r²SCAN, by Fröhlich's model and Feynman's solution of it, from the band masses, the Born charges and the vibrations at Γ", "program": "dft", "known_error": "In our tests on six simple semiconductors and halides, the electrons' coupling lay within 20% of the value that follows from measurements in five (listed by Devreese, arXiv:cond-mat/0004497) and was half of it in CuCl (whose measured phonon we took from memory), and holes, edges of d or f bands and compounds of Pb, Bi or Po weren't tested."}, "notes": ["Spin–orbit coupling is left out. Where an edge is made of the levels of In, other than s levels, it can change that carrier's mass severalfold, and the other values change with the mass.", "Masses are in electron masses, at the polar phonons' energy from each band edge, and α is the Fröhlich coupling. The model leaves out short-range forces, which can trap a carrier whatever its α.", "Here k is in the reciprocal vectors of the cell that is given.", "The remaining notes are on the crystal's structure and ground state.", "The gap in r²SCAN is typically 20 to 30% too narrow, by our tests."], "values": {"electron_frohlich_coupling": 1.68, "electron_polaron_binding_meV": 109, "electron_polaron_mass_m_e": 0.43, "hole_frohlich_coupling": 4.32, "hole_polaron_binding_meV": 290, "hole_polaron_mass_m_e": null, "mean_longitudinal_polar_phonon_meV": 64}, "structure": {"origin_choice": 2, "cell": {"a": 4.325, "c": 9.319}, "sites": [["Li", "4a", 0, 0.75, 0.125], ["In", "4b", 0, 0.25, 0.375], ["O", "8e", 0, 0.25, 0.141]], "relaxed_in": "r²SCAN", "starting_structure": "a calculated one from the Materials Project"}, "ground_state": {"method": "r²SCAN", "program": "dft", "energy_above_hull_meV_per_atom": 0, "magnetic_order": "none"}, "notes_on_the_results": {"notes": ["ε∞ is 3.96 and ε₀ is 21.8, and 1/ε∞ − 1/ε₀, as a mean over directions, is 0.205. The longitudinal polar modes that screen most lie between 38 and 83 meV.", "Electrons, at Γ: the conductivity mass is 0.31, and α uses ⟨√m⟩² = 0.31. Summed over the polar modes, α is 1.68, and with a mean phonon of 64 meV the length √(ħ/2mω) is 14.0 Å. The polaron is bound by 109 meV, and its mass is 0.43.", "Holes, at a point near k = (0.46, 0.46, 0): the conductivity mass is 1.5, and α uses ⟨√m⟩² = 1.9. Summed over the polar modes, α is 4.32, and with a mean phonon of 63 meV the length √(ħ/2mω) is 5.6 Å. The polaron is bound by 290 meV, and its mass is 6.9. With the band's anisotropy, the coupling adds to the polaron's mass, to first order, as α = 5.93 would in a round band. By direction and band, the masses run from about 0.67 to 15 or more, so one mass stands for them only roughly. The polaron's mass counts as no value, since at so strong a coupling it rises steeply with any error in α, and the carrier may trap itself. The conductivity mass and the polaron's mass are unsure, since they depend on how the band is interpolated and averaged between the calculated directions.", "Each band within 0.12 eV of an edge is calculated out to 0.4 Å⁻¹ from it, and interpolated smoothly between the calculated directions. The conductivity mass is from the carriers' mean squared speed in those bands, by Boltzmann's weights. Their kT is set to two fifths of the phonons' energy, so that a parabolic band's current would be carried at that energy.", "For the coupling and the range of masses, a band is taken as a parabola in each direction, which understates α and the polaron's mass where it flattens further out. Where it doesn't reach the phonons' energy, the parabola is fitted where it comes nearest to that, and is rough. In the coupling, a split-off band counts by its Boltzmann factor at 300 K, or is left out if it's over 0.04 eV away and flat in some direction. A polaron's mass is the conductivity mass times the factor that Feynman's whole solution gives for the ellipsoid that best fits its band."]}, "run_times": {"this_property": ["r²SCAN DFPT Γ-point phonons, permittivity and Born charges with their ground state (8 atoms, 128 k-points, further k-points of its own for the field's response): 27 s on 4 vCPUs (Intel Xeon).", "r²SCAN single point with band energies, 4 runs (8 atoms, 128 k-points): from 5 s (bands at 11 k-points) to 9 s (bands at 92 k-points) on 4 vCPUs (AMD EPYC), summing to 28 s.", "Together these used 3.7 vCPU-minutes."]}}